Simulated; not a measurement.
{"material": "amorphous SiO₂/largely crystalline HfO₂ with an oxide layer of 75% Sn and 25% Tc", "family": "dipole layers between amorphous silica and largely crystalline hafnia", "design": {"dopant": "Tc", "codopant": "Sn", "share": 75}, "added_cations_1e14_per_cm2": {"Sn": 5.44, "Tc": 1.81}, "method": "Learned potentials made this structure. NEP89 quenched the two films, and PET-MAD relaxed them, and then, with every mass set to 25 u, melted the middle of the stack at 5000 K, held it at 3200 K for 4.5 ps, cooled it to 1400 K in 9 ps and then to 100 K, and relaxed it. r²SCAN at 500 eV (PAW, Γ point, dipole correction) then relaxed it for up to 12 steps, towards 0.12 eV/Å. Atoms tagged 0 stayed where the potentials put them, and those tagged 2 moved as one body. The undoped stacks' and crystalline oxides' values were calculated beforehand in the DFT code, with the same PAW files. A threshold shift is the vacuum step of a blank, which is the same stack with a layer of HfO₂, less this stack's. In trials with Tc alone, no chain of bonds joined the silica to the hafnia in 8 of 11 cells. The shift of such a cell is that of two separate faces with the oxide between them, and not of a bonded gate stack.", "check_against_measurements": "This method missed its check: for six elements, differences between mean shifts were 0.32 V off, where 0.25 was allowed and predicting no change gives 0.44. That supports a large change's direction, and not its size. The other quantities are unchecked. No measured shift was compared for Sn. No measured shift was compared for Tc.", "limits": "There is no silicon channel, gate metal or fixed charge, and the layer was put at the interface by hand. The potentials have no explicit long-range electrostatics. PET-MAD's energies favour large dipoles more than r²SCAN's do, so it probably exaggerates differences between layers. The slab's free faces can set its gap. The melt's height is fixed by an assumed volume for each oxide, which the added thickness mostly repeats.", "note": "This is one small glass. Its step scatters from glass to glass by 0.6 to 1.2 V, depending on the layer, so only the mean of many is a prediction. A state's shares are as the DFT code divides it among the atoms, and another division would give other shares.", "zero_of_the_shifts": "The blank only adds HfO₂ to HfO₂, which should shift nothing, yet its vacuum step lies 0.26 ± 0.05 V from that of the stack with no layer, for an unknown cause. So the zero of these shifts is unsure by about that much, and those from the blank were mostly more negative than the measured ones.", "threshold_shift_of_all_cells_V": {"mean": 0.016, "standard_error": 0.079, "cells": 110, "mean_from_the_stack_with_no_layer": 0.303}, "r2SCAN": {"vacuum_step_hafnia_less_silica_eV": -1.444, "slab_gap_eV": 1.882, "highest_filled_state_shares": {"Si": 0.0, "O": 0.96, "Hf": 0.01, "Sn": 0.02, "Tc": 0.0}, "lowest_empty_state_shares": {"Si": 0.01, "O": 0.49, "Hf": 0.0, "Sn": 0.01, "Tc": 0.48}, "threshold_shift_V": -0.468, "largest_force_left_eV_per_angstrom": 0.102, "dopants": {"Sn": {"effective_coordination_number": 5.35, "oxygen_bond_angstrom": 2.05, "share_of_its_oxygens_on_Si": 0.09, "share_of_its_oxygens_on_Hf": 0.68}, "Tc": {"effective_coordination_number": 3.84, "oxygen_bond_angstrom": 1.718, "share_of_its_oxygens_on_Si": 0.12, "share_of_its_oxygens_on_Hf": 0.12}}, "Si_O_Si_bridges": 46, "oxygens_on_one_Si": 4, "O_O_bonds": 0}, "structure_from_the_learned_potentials": {"cell_angstrom": [10.5, 10.5, 30.0], "elements": "Si Si O O O O Si Si O Si Si Si O O Si O O O O O Si Si Si O Si Si O O Si Si O Si O O O O O Si Si O O O O O O O O O O O Si O Si O O O Si O O O Si O O O O O O O O Si Si O O O O O O O O Hf Hf O Hf Hf O O Hf O O Hf Hf O O O Hf O O O O O O O Hf O O Hf Hf Hf Hf O O Hf Hf O O O Hf Hf O O O O O O Hf O O Hf Hf O O O O Hf O O Hf O O O Hf O Hf O Sn O O Tc O O O O Tc Sn O O O O O O Sn Sn O Sn O O Sn O O O O", "tags": "010100010111011111010101011000001110111100011011101101011010000110011010122222112222222112211212121211111112222112212221112122121212211111221111111111111111111111111111111", "positions_angstrom": [[0.085, 1.847, 6.208], [1.02, 8.111, 9.211], [5.733, 1.923, 8.871], [1.373, 2.697, 11.304], [9.48, 2.924, 5.577], [9.494, 8.159, 6.148], [8.336, 3.964, 6.204], [0.582, 9.659, 11.798], [6.788, 7.422, 5.919], [3.006, 2.879, 11.312], [6.948, 1.693, 9.955], [3.406, 0.046, 12.539], [6.843, 3.628, 5.63], [3.343, 6.732, 11.306], [4.512, 7.838, 11.176], [3.308, 4.233, 12.149], [5.882, 7.29, 11.873], [10.479, 8.514, 12.775], [8.656, 5.58, 6.1], [8.265, 7.018, 13.09], [0.212, 9.227, 6.5], [0.222, 3.863, 11.184], [4.4, 2.756, 8.476], [9.418, 3.716, 12.172], [8.275, 7.118, 6.58], [8.716, 7.325, 9.671], [1.32, 8.968, 10.538], [4.267, 8.167, 5.137], [3.259, 9.254, 5.887], [3.869, 7.798, 8.256], [1.657, 8.867, 5.776], [5.261, 3.991, 5.89], [7.553, 2.587, 13.558], [7.99, 6.205, 10.584], [9.372, 8.154, 15.132], [4.216, 2.88, 5.265], [4.126, 9.31, 11.772], [8.312, 9.999, 11.393], [7.234, 6.411, 12.02], [3.589, 3.154, 9.806], [1.594, 2.156, 5.659], [10.28, 0.24, 6.012], [2.362, 7.375, 8.683], [4.775, 8.007, 9.578], [1.784, 10.411, 12.557], [8.092, 7.309, 8.2], [8.374, 1.547, 9.2], [3.716, 1.514, 11.883], [7.066, 2.968, 10.95], [3.715, 9.208, 7.458], [7.798, 3.574, 12.255], [8.379, 8.733, 10.385], [5.203, 6.975, 5.816], [6.968, 4.916, 12.572], [8.313, 3.641, 7.785], [8.133, 9.556, 12.951], [9.062, 8.336, 13.57], [0.012, 2.103, 7.81], [10.311, 7.072, 9.511], [4.516, 6.73, 7.256], [3.172, 1.799, 5.936], [5.078, 5.465, 5.191], [3.427, 1.845, 7.547], [1.026, 5.257, 11.422], [10.024, 3.725, 9.736], [3.462, 0.288, 5.38], [4.916, 3.97, 7.503], [3.824, 10.46, 14.123], [7.018, 0.381, 10.932], [9.313, 2.744, 8.678], [2.463, 5.646, 12.151], [0.502, 9.185, 8.118], [8.1, 9.529, 21.224], [4.275, 4.302, 23.05], [1.799, 2.546, 24.808], [4.608, 6.051, 24.862], [9.858, 2.544, 24.862], [1.799, 6.049, 24.809], [5.716, 2.393, 20.732], [10.461, 7.702, 16.714], [3.165, 9.548, 23.335], [7.048, 9.55, 24.806], [5.753, 7.797, 24.436], [0.501, 4.294, 24.438], [4.275, 0.799, 23.051], [1.748, 7.799, 22.849], [0.5, 7.795, 24.436], [5.254, 7.731, 19.174], [8.164, 2.544, 21.23], [0.504, 0.795, 24.438], [8.416, 9.547, 23.335], [8.087, 6.092, 21.158], [4.374, 2.36, 17.584], [9.528, 0.796, 23.05], [4.141, 2.68, 19.536], [6.998, 7.795, 22.849], [2.878, 9.447, 21.145], [1.799, 9.547, 24.808], [2.741, 7.785, 19.13], [7.049, 6.05, 24.809], [6.576, 9.472, 15.057], [0.114, 7.694, 18.959], [4.123, 6.061, 19.418], [3.714, 5.804, 17.297], [5.324, 4.402, 19.24], [1.469, 7.777, 20.691], [6.716, 4.364, 20.732], [3.164, 6.051, 23.335], [5.75, 0.798, 24.437], [4.607, 9.548, 24.862], [7.046, 2.547, 24.807], [3.941, 9.404, 19.151], [9.431, 9.511, 19.373], [9.858, 6.045, 24.86], [1.748, 4.298, 22.852], [0.358, 0.992, 19.116], [8.414, 2.545, 23.336], [8.415, 6.046, 23.335], [4.605, 2.551, 24.863], [5.61, 9.833, 20.355], [2.866, 2.616, 21.24], [2.363, 10.428, 17.353], [9.525, 4.294, 23.051], [8.142, 4.285, 19.316], [3.165, 2.55, 23.335], [6.998, 0.797, 22.851], [0.362, 2.585, 20.975], [5.75, 4.299, 24.438], [9.387, 2.581, 19.552], [6.995, 4.299, 22.852], [6.946, 2.963, 16.279], [1.748, 0.8, 22.85], [9.526, 7.797, 23.048], [6.672, 7.843, 20.677], [5.594, 6.101, 21.004], [2.863, 6.049, 21.125], [6.943, 0.764, 20.8], [0.312, 6.043, 20.911], [4.276, 7.8, 23.048], [9.858, 9.545, 24.862], [1.643, 0.811, 20.757], [8.115, 7.874, 19.258], [1.465, 4.316, 20.734], [4.493, 7.578, 14.971], [10.483, 4.318, 16.945], [4.764, 9.4, 17.16], [1.046, 5.876, 16.272], [5.668, 8.432, 15.988], [9.474, 3.774, 15.166], [0.367, 9.559, 20.796], [0.842, 0.633, 15.184], [9.524, 2.485, 17.357], [8.2, 2.534, 15.268], [2.436, 10.014, 15.423], [3.465, 4.469, 14.996], [6.708, 7.351, 16.721], [1.841, 8.143, 15.787], [1.538, 2.992, 16.858], [0.132, 4.307, 19.042], [3.262, 0.818, 19.532], [9.296, 6.068, 19.45], [0.574, 1.019, 17.107], [9.335, 6.006, 17.38], [3.407, 3.818, 16.809], [8.251, 0.783, 19.267], [10.023, 9.649, 17.411], [2.831, 6.336, 15.374], [9.837, 0.134, 11.346], [2.146, 6.371, 13.53], [2.799, 4.226, 19.2], [8.597, 0.922, 15.456]]}, "structure_after_r2SCAN": {"cell_angstrom": [10.5, 10.5, 30.0], "elements": "Si Si O O O O Si Si O Si Si Si O O Si O O O O O Si Si Si O Si Si O O Si Si O Si O O O O O Si Si O O O O O O O O O O O Si O Si O O O Si O O O Si O O O O O O O O Si Si O O O O O O O O Hf Hf O Hf Hf O O Hf O O Hf Hf O O O Hf O O O O O O O Hf O O Hf Hf Hf Hf O O Hf Hf O O O Hf Hf O O O O O O Hf O O Hf Hf O O O O Hf O O Hf O O O Hf O Hf O Sn O O Tc O O O O Tc Sn O O O O O O Sn Sn O Sn O O Sn O O O O", "tags": "010100010111011111010101011000001110111100011011101101011010000110011010122222112222222112211212121211111112222112212221112122121212211111221111111111111111111111111111111", "positions_angstrom": [[0.085, 1.847, 6.208], [1.016, 8.11, 9.212], [5.733, 1.923, 8.871], [1.34, 2.674, 11.293], [9.48, 2.924, 5.577], [9.494, 8.159, 6.148], [8.336, 3.964, 6.204], [0.529, 9.635, 11.812], [6.788, 7.422, 5.919], [2.971, 2.857, 11.317], [6.943, 1.696, 9.944], [3.337, 0.019, 12.586], [6.843, 3.628, 5.63], [3.316, 6.706, 11.315], [4.471, 7.827, 11.193], [3.246, 4.212, 12.172], [5.845, 7.274, 11.873], [10.388, 8.504, 12.783], [8.656, 5.58, 6.1], [8.186, 7.027, 13.131], [0.212, 9.227, 6.5], [0.191, 3.839, 11.185], [4.4, 2.756, 8.476], [9.395, 3.687, 12.184], [8.275, 7.118, 6.58], [8.712, 7.324, 9.673], [1.286, 8.956, 10.556], [4.267, 8.167, 5.137], [3.259, 9.254, 5.887], [3.869, 7.798, 8.256], [1.657, 8.867, 5.776], [5.261, 3.991, 5.89], [7.494, 2.575, 13.558], [7.989, 6.219, 10.607], [9.218, 8.279, 15.144], [4.216, 2.88, 5.265], [4.073, 9.279, 11.836], [8.275, 10.003, 11.371], [7.202, 6.406, 12.025], [3.598, 3.132, 9.828], [1.594, 2.156, 5.659], [10.28, 0.24, 6.012], [2.362, 7.375, 8.683], [4.74, 8.022, 9.599], [1.718, 10.365, 12.619], [8.092, 7.309, 8.2], [8.378, 1.549, 9.206], [3.644, 1.483, 11.918], [7.058, 2.962, 10.95], [3.715, 9.208, 7.458], [7.775, 3.565, 12.259], [8.37, 8.739, 10.368], [5.203, 6.975, 5.816], [6.949, 4.908, 12.573], [8.313, 3.641, 7.785], [8.046, 9.577, 12.926], [8.96, 8.37, 13.565], [0.012, 2.103, 7.81], [10.308, 7.07, 9.517], [4.516, 6.73, 7.256], [3.172, 1.799, 5.936], [5.078, 5.465, 5.191], [3.427, 1.845, 7.547], [0.989, 5.234, 11.401], [9.997, 3.73, 9.738], [3.462, 0.288, 5.38], [4.916, 3.97, 7.503], [3.729, 10.452, 14.186], [6.985, 0.376, 10.899], [9.313, 2.744, 8.678], [2.408, 5.632, 12.142], [0.502, 9.185, 8.118], [7.668, 9.701, 21.201], [3.818, 4.482, 23.036], [1.341, 2.727, 24.793], [4.15, 6.232, 24.847], [9.4, 2.725, 24.848], [1.341, 6.229, 24.794], [5.315, 2.57, 20.754], [10.26, 7.83, 16.735], [2.707, 9.729, 23.32], [6.59, 9.73, 24.792], [5.295, 7.978, 24.422], [0.043, 4.474, 24.423], [3.817, 0.98, 23.036], [1.29, 7.98, 22.835], [0.042, 7.975, 24.422], [4.836, 7.928, 19.153], [7.757, 2.725, 21.192], [0.046, 0.975, 24.423], [7.958, 9.728, 23.32], [7.668, 6.283, 21.12], [4.042, 2.456, 17.637], [9.07, 0.976, 23.035], [3.743, 2.838, 19.579], [6.54, 7.975, 22.835], [2.441, 9.605, 21.123], [1.341, 9.727, 24.793], [2.331, 7.948, 19.101], [6.592, 6.23, 24.795], [6.444, 9.387, 15.046], [-0.284, 7.848, 18.96], [3.735, 6.243, 19.42], [3.423, 5.946, 17.288], [4.926, 4.562, 19.248], [1.066, 7.948, 20.679], [6.322, 4.539, 20.708], [2.706, 6.231, 23.321], [5.292, 0.978, 24.423], [4.149, 9.728, 24.847], [6.588, 2.727, 24.792], [3.508, 9.59, 19.028], [9.027, 9.674, 19.331], [9.4, 6.226, 24.845], [1.29, 4.478, 22.837], [0.014, 1.211, 19.081], [7.957, 2.725, 23.321], [7.957, 6.226, 23.32], [4.147, 2.732, 24.848], [5.214, 10.064, 20.226], [2.432, 2.81, 21.232], [2.14, 10.476, 17.449], [9.068, 4.474, 23.036], [7.761, 4.463, 19.286], [2.707, 2.73, 23.32], [6.54, 0.977, 22.836], [-0.072, 2.76, 20.978], [5.292, 4.479, 24.424], [8.998, 2.741, 19.53], [6.537, 4.48, 22.837], [6.652, 2.96, 16.213], [1.29, 0.98, 22.835], [9.068, 7.977, 23.033], [6.262, 8.039, 20.641], [5.194, 6.288, 20.972], [2.44, 6.225, 21.11], [6.539, 0.936, 20.774], [-0.111, 6.199, 20.883], [3.818, 7.98, 23.034], [9.4, 9.726, 24.847], [1.235, 0.973, 20.751], [7.716, 8.05, 19.222], [1.053, 4.481, 20.715], [4.323, 7.537, 14.877], [10.178, 4.456, 16.926], [4.425, 9.437, 17.001], [0.786, 5.989, 16.262], [5.429, 8.414, 15.938], [9.181, 3.928, 15.166], [-0.062, 9.738, 20.751], [0.764, 0.745, 15.22], [9.181, 2.615, 17.276], [8.007, 2.581, 15.318], [2.33, 10.1, 15.507], [3.19, 4.505, 15.044], [6.371, 7.34, 16.794], [1.663, 8.235, 15.789], [1.222, 3.107, 16.893], [-0.245, 4.435, 19.008], [2.868, 0.99, 19.582], [8.898, 6.233, 19.416], [0.322, 1.137, 17.103], [9.065, 6.166, 17.353], [3.096, 3.941, 16.878], [7.879, 0.949, 19.241], [9.787, 9.801, 17.418], [2.59, 6.395, 15.355], [9.804, 0.131, 11.36], [2.016, 6.391, 13.488], [2.413, 4.396, 19.182], [8.415, 0.967, 15.516]]}, "run_times": ["melt and quench of 2 cells with the learned potential PET-MAD, 64 runs (171 atoms): 4,347 to 7,940 s each on 4 vCPUs (AMD EPYC).", "r²SCAN relaxation, 126 runs (171 atoms): 133 to 1,594 s each on 16 vCPUs (AMD EPYC, Intel Xeon).", "HSE06 single point, 4 runs (171 atoms): 742 to 1,314 s each on 16 vCPUs (AMD EPYC)."]}